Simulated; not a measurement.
{"formula": "Zr4MoIn3", "space_group": "P4/mmm", "property": "plasma frequency and Fermi velocity", "method": {"name": "r²SCAN", "program": "The DFT code and BoltzTraP2 26.3.1", "known_error": "In our tests on 28 metals, its plasma frequencies missed the measured ones by 13% in the median and were mostly too high, most of all in the magnets Fe and FeSn, at 1.7 and 2.6 times the measured."}, "notes": ["BoltzTraP2 interpolated the bands from 308 irreducible k-points. The sums over the Fermi surface are at 300 K, without spin–orbit coupling. The plasma frequency is Drude's, unscreened. All electrons are taken to have one mean free path λ, which isn't calculated. Correlations that make electrons heavier are left out."], "values": {"plasma_frequency_eV": 3.02, "rms_fermi_velocity_1e5_m_per_s": 3.16, "resistivity_times_mean_free_path_1e-16_ohm_m2": 21.6, "lowest_plasma_frequency_eV": 1.28, "highest_plasma_frequency_eV": 3.59, "resistivity_times_mean_free_path_along_best_axis_1e-16_ohm_m2": 15.8, "resistivity_times_mean_free_path_along_worst_axis_1e-16_ohm_m2": 84.9}, "structure": {"cell": {"a": 3.378, "c": 15.021}, "sites": [["Zr", "2g", 0, 0, 0.1021], ["Zr", "2g", 0, 0, 0.3649], ["Mo", "1c", 0.5, 0.5, 0], ["In", "1d", 0.5, 0.5, 0.5], ["In", "2h", 0.5, 0.5, 0.2343]], "relaxed_in": "r²SCAN", "starting_structure": "a calculated one from the Alexandria database"}, "ground_state": {"method": "r²SCAN", "program": "dft", "energy_above_hull_meV_per_atom": 47, "magnetic_order": "none"}, "notes_on_the_results": {"notes": ["The plasma frequency is 3.59 eV in the ab plane and 1.28 along c, with a root mean square of 3.02. On their own k-mesh, these sums have 0.75 states per eV and atom at the Fermi level.", "The resistivity times λ is 15.8 × 10⁻¹⁶ Ω m² in the ab plane and 84.9 along c, with a harmonic mean of 21.6."]}, "run_times": {"this_property": ["r²SCAN single point with band energies, 2 runs (8 atoms, 256 k-points): 17 s (bands at 57 k-points) and 19 s (bands at 128 k-points) on 4 vCPUs (AMD EPYC).", "r²SCAN single point with band energies, 3 runs (8 atoms, 256 k-points): from 10 s (bands at 308 k-points) to 12 s (bands at 320 k-points) on 16 vCPUs (AMD EPYC), summing to 33 s.", "BoltzTraP2, band interpolation and Boltzmann transport, 3 runs (8 atoms, 6 bands): from 4 s (57 irreducible k-points) to 5 s (308 irreducible k-points) on 4 vCPUs (AMD EPYC), summing to 13 s.", "Together these used 12 vCPU-minutes."]}}